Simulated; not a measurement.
{"material": "rutile TiO₂ with 2 In for Ti and 2 F for O in 8 formula units, in the lowest arrangement found, stress-free", "wanted": "its permittivity, soft modes and gap, as a capacitor's dielectric", "series": ["rutile TiO₂ with 2 M for Ti and 2 F for O in 8 formula units, in the lowest arrangement found, stress-free: M changes", "rutile TiO₂ with 2 In for Ti in 8 formula units, made neutral, in the lowest arrangement found, stress-free: what makes it neutral changes", "rutile TiO₂ with n times 1 In for Ti and 1 F for O, in the lowest arrangement found, stress-free: the share changes"], "method": "Plane-wave PAW DFT in VASP 6.6.1 (a patched build, r10), at 0 K and without spin, in a neutral periodic cell, Ti₆In₂O₁₄F₂. It has a cutoff of 600 eV, mostly the GW potentials, a correction for Pulay stress, and 16 k-points, moved a quarter of a step off Γ. The learned potential PET-MAD relaxed all 96 distinct arrangements of the added and missing atoms. It then searched for distortions from 222 shaken starts, and PBEsol relaxed its lowest 6 minima and went on from the lowest. The arrangements had two searches, of which the second and longer favoured symmetric ones, and replaced the first only if PBEsol put it 3 meV per formula unit lower. As the cell repeats, its added In atoms form endless sheets of sites under 4.7 Å apart. Each functional relaxed the atoms and the lattice itself, and went on downhill wherever a vibration at Γ was unstable, alone or with a strain, whose stiffness was taken from the learned potential. So only distortions with this cell's period were tried. Force constants are by central differences: along all 69 directions in PBEsol, and along the soft and polar ones (9 in r²SCAN+rVV10 and 9 in the LDA) in the others, with PBEsol's between the rest. Optical permittivities and Born charges are by perturbation theory, which VASP doesn't have for meta-GGAs. So each permittivity that is labelled r²SCAN+rVV10 has that functional's structure and forces, but PBEsol's optical part and Born charges on that structure. For fields of 1 MV/cm, the atoms are relaxed at fixed strain under the field's forces on their zero-field Born charges, with the symmetry that the field leaves. Gaps are on a finer mesh through Γ. A hybrid's is for the r²SCAN+rVV10 structure, as PBEsol's gap there plus the hybrid's change from it on a coarse mesh. The dielectric-dependent hybrid is PBE0 with its share of exact exchange set to 1 over PBEsol's mean optical permittivity there.", "definitions": "Permittivities are relative and at fixed strain, for one domain with classical ions at 0 K, and have no part from moving walls, hopping defects or carriers. a, b and c are the conventional axes of the ideal rutile structure, as this cell deforms them. Where it shears them, values along a, b and c are along the three perpendicular directions that lie nearest to them. A mean is a third of the trace. A numerical range is for every force constant being 0.1 eV/Å² stiffer or softer, and a permittivity is given as over a value where a direction that carries a dipole is too flat to resolve. The permittivity between two fields is the change in electric displacement over the change in field, each applied to the relaxed cell. An axis's soft mode is the lowest transverse vibration that gives at least a tenth of the ions' permittivity along it, or else the one that gives most. Where several give about a tenth, a slight change in the forces can change which that is. A negative frequency is an imaginary one. A polar distortion is one that allows a polarisation which the ions on their ideal sites wouldn't, and may be only a dopant's off-centring. Shifts are from the nearest ideal sites, less the anions' mean shift. Their polarisation has no part from the electrons, and includes that of the atoms that move around a dopant or vacancy, which isn't ferroelectricity. Space groups hold within 0.012 Å, and coordinations are Hoppe's effective ones. A cell's framework is the bonds of the cations on Ti's sites, up to 1.3 times each one's mean length. The cell counts as its phase while it keeps most of the ideal framework's bonds, gains few others, and keeps roughly its shape, so it may be tilted, distorted, or rebuilt around a dopant.", "known_errors": ["Against measurements, where the first method is judged by marks that were set beforehand. In these checks alone, a cell with any polar distortion counts as having a 1/ε of 0, since none of the measured crystals is ferroelectric.", "1/ε of rutile, anatase, SnO₂ and GeO₂ at room temperature, in r²SCAN+rVV10, PBEsol and the LDA: 7 values are off by a mean 27%, 31% and 21%, or with signs −23%, −31% and −19% (mark 20%). That misses.", "1/ε of rutile, titanates and BaZrO₃ under 50 K, in r²SCAN+rVV10, PBEsol and the LDA: 6 values are off by a mean 32%, 49% and 31%, or with signs −27%, −49% and −2.7% (mark 20%). That misses.", "1/ε between undoped oxides or their axes, in r²SCAN+rVV10, PBEsol and the LDA: 20 changes are off by 23%, 24% and 26% of their mean size (mark 50%); the sign is right in 20, 20 and 20 of 20 (mark 80%). That passes. Scored again afterwards, with each polar cell's own permittivity: 20 changes are off by 24%, 26% and 26% of their mean size; the sign is right in 20, 19 and 20 of 20.", "1/ε with doping or alloying, in rutile, perovskites and MgO, where Al in rutile has only a sign, in r²SCAN+rVV10, PBEsol and the LDA: 7 changes are off by 132%, 122% and 136% of their mean size (mark 50%); the sign is right in 8, 5 and 7 of 10 (mark 80%). That misses. Scored again afterwards, with each polar cell's own permittivity: 7 changes are off by 62%, 72% and 63% of their mean size; the sign is right in 8, 6 and 7 of 10.", "SrTiO₃'s permittivity between ±1 MV/cm at room temperature, from a fit that is probably extrapolated, and which of two directions in rutile a field lowers more, in r²SCAN+rVV10, PBEsol and the LDA: 1 value is off by 39%, 54% and 17%, or with signs 39%, 54% and 17% (mark 30%); the sign is right in 1, 1 and 1 of 1 (mark 100%). That misses.", "Undoped oxides' soft modes at room temperature, in r²SCAN+rVV10, PBEsol and the LDA: 11 values are off by a mean 17%, 27% and 15%, or with signs −14%, −27% and −9% (mark 15%). That misses.", "Undoped oxides' lattice constants at room temperature, in r²SCAN+rVV10, PBEsol and the LDA: 12 values are off by a mean 0.2%, 0.3% and 1.2%, or with signs −0.2%, −0.3% and −1.2% (mark 0.5%). That passes.", "Undoped oxides' optical permittivity, which for the first method is PBEsol's on its structure, in r²SCAN+rVV10, PBEsol and the LDA: 7 values are off by a mean 15%, 16% and 15%, or with signs 15%, 16% and 15% (mark 10%). That misses.", "Undoped oxides' gaps, mostly optical ones, in HSE06, the dielectric-dependent hybrid, r²SCAN+rVV10, PBEsol and the LDA: 18 values are off by a mean 8%, 6%, 29%, 42% and 40%, or with signs −2.6%, 3.0%, −29%, −42% and −40% (mark 10%); 11 changes are off by 38%, 20%, 38%, 48% and 43% of their mean size (mark 50%); the sign is right in 10, 11, 10, 9 and 10 of 11 (mark 80%). That passes.", "Undoped rutile TiO₂ is much too soft here. Its permittivity in r²SCAN+rVV10 is about 270 along a and 440 along c, against a measured 90 and 167 at room temperature, and 115 and 251 at 4 K (Samara and Peercy). So it probably turns polar too readily with strain or dopants. In PBEsol even the stress-free crystal distorts, by its vibration at (½, ½, ¼), which the real one doesn't.", "A ferroelectric cell's permittivity is that of one frozen domain. So a dopant or strain that makes it more polar can lower it here, and yet raise it at room temperature, by bringing the Curie point nearer. No such permittivity has a check against measurements.", "A finer k-mesh moved a soft mode's force constant by up to 0.1 eV/Å² in rutile, anatase and SrTiO₃, which is about 3% of a permittivity of 100, and 30% of one of 1,000. Equivalent axes can differ by as much. Four cases were repeated whole on finer meshes, which moved their gaps by under 1%.", "In the first 63 repeats in Quantum ESPRESSO, with other potentials, PBEsol's 1/ε differed by a median 3%. Soft crystals differed more: KTaO₃'s permittivity was about 330 here and 2,500 there, and BaO's 109 and 75.", "A doped cell is one arrangement, and not an average over them. So the arrangement, and the cell's shape, can decide the sign of a change, and of a trend with the share.", "The learned potential slightly favours polar forms. Of the first 135 cells that were searched again from another seed, two ended lower, by 1 and 4 meV per formula unit. "], "static_permittivity_along_a_b_c": {"r²SCAN+rVV10": [60.3, 60.3, 39.1], "PBEsol": [63.0, 63.0, 40.8], "LDA": [54.1, 54.1, 37.3]}, "mean_static_permittivity": {"r²SCAN+rVV10": 53.2, "PBEsol": 55.6, "LDA": 48.5}, "principal_static_permittivities": {"r²SCAN+rVV10": [19.7, 39.1, 101], "PBEsol": [20.0, 40.8, 106], "LDA": [19.9, 37.3, 88.2]}, "optical_permittivity_along_a_b_c": {"PBEsol on the r²SCAN+rVV10 structure": [5.89, 5.89, 6.27], "PBEsol": [5.83, 5.83, 6.22], "LDA": [5.93, 5.93, 6.29]}, "along b (the most polarisable axis in PBEsol)": {"static_permittivity's_numerical_range": {"r²SCAN+rVV10": [58.9, 61.8], "PBEsol": [61.4, 64.8], "LDA": [53.0, 55.2]}, "permittivity_between_fields_of_±1_MV_per_cm": {"r²SCAN+rVV10": 58.9, "PBEsol": 61.5, "LDA": 53.5}, "polarisation_gained_in_each_field_uC_per_cm2": {"r²SCAN+rVV10": [5.01, 5.24], "PBEsol": [5.23, 5.48], "LDA": [4.56, 4.73]}, "energy_stored_in_each_field_J_per_cm3": {"r²SCAN+rVV10": [2.44, 2.6], "PBEsol": [2.54, 2.71], "LDA": [2.25, 2.36]}}, "soft_mode_along_a_b_c_per_cm": {"r²SCAN+rVV10": [124, 124, 117], "PBEsol": [115, 115, 142], "LDA": [197, 197, 147]}, "its_share_of_the_ions'_permittivity": {"r²SCAN+rVV10": [0.12, 0.12, 0.12], "PBEsol": [0.18, 0.18, 0.2], "LDA": [0.61, 0.61, 0.16]}, "the_cell's_lowest_and_highest_optical_vibration_per_cm": {"PBEsol": [72, 796]}, "gap_eV": {"r²SCAN+rVV10": 2.57, "PBEsol": 2.13, "LDA": 2.11, "HSE06": 3.83, "dielectric-dependent hybrid": 3.75}, "dielectric-dependent_hybrid's_share_of_exact_exchange": 0.166, "space_group": {"r²SCAN+rVV10": "Amm2, whose arrangement is itself polar", "PBEsol": "Amm2, whose arrangement is itself polar", "LDA": "Amm2, whose arrangement is itself polar"}, "a_b_c_A": {"r²SCAN+rVV10": [4.68, 4.68, 3.061], "PBEsol": [4.705, 4.705, 3.048], "LDA": [4.646, 4.646, 3.028]}, "angles_deg": {"r²SCAN+rVV10": [90.0, 90.0, 93.2], "PBEsol": [90.0, 90.0, 93.6], "LDA": [90.0, 90.0, 93.0]}, "volume_per_formula_unit_A3": {"r²SCAN+rVV10": 33.46, "PBEsol": 33.67, "LDA": 32.64}, "mean_polar_shift_of_Ti_along_a_b_c_A": {"r²SCAN+rVV10": [-0.042, 0.042, 0.0], "PBEsol": [-0.053, 0.053, 0.0], "LDA": [-0.042, 0.042, 0.0]}, "polarisation_of_the_ions'_shifts_by_formal_charges_uC_per_cm2": {"r²SCAN+rVV10": 6.1, "PBEsol": 7.9, "LDA": 6.4}, "what_explains_them_in_r²SCAN+rVV10": {"by_element": {"Ti": {"mean_bond_A": 1.931, "shortest_bond_A": 1.822, "coordination": 5.5, "largest_shift_A": 0.28, "mean_PBEsol_born_charge_along_a_b_c_e": [5.8, 5.8, 6.37]}, "In": {"mean_bond_A": 2.144, "shortest_bond_A": 2.133, "coordination": 6.0, "largest_shift_A": 0.07, "mean_PBEsol_born_charge_along_a_b_c_e": [3.76, 3.76, 3.73]}, "F": {"largest_shift_A": 0.0, "mean_PBEsol_born_charge_along_a_b_c_e": [-1.5, -1.5, -1.98]}, "O": {"largest_shift_A": 0.16, "mean_PBEsol_born_charge_along_a_b_c_e": [-2.81, -2.81, -2.98]}}, "framework's_bonds": {"ideal": 48, "lost": 0, "new": 0}, "valence_edge": {"over_the_mean_potential_at_the_oxygen_cores_eV": 122.58, "elements'_shares": {"O": 0.98}}, "conduction_edge": {"over_the_mean_potential_at_the_oxygen_cores_eV": 125.15, "elements'_shares": {"Ti": 0.79, "In": 0.12, "O": 0.08}}}, "changes": {"from": "rutile TiO₂, stress-free", "1000 over the mean static permittivity": {"r²SCAN+rVV10": 15.7, "PBEsol": 15.9, "LDA": 16.5, "methods_agree_on_the_sign": "yes"}, "the permittivity between fields of ±1 MV/cm along the most polarisable axis": {"r²SCAN+rVV10": -245.1, "PBEsol": -353.5, "LDA": -218.5, "methods_agree_on_the_sign": "yes"}, "the gap, in eV": {"r²SCAN+rVV10": 0.36, "PBEsol": 0.26, "LDA": 0.27, "HSE06": 0.43, "dielectric-dependent hybrid": 0.75, "methods_agree_on_the_sign": "yes"}}, "r²SCAN+rVV10_structure": {"cell_A": [[4.547, 4.547, 0.0], [4.809, -4.809, 0.0], [-4.678, 0.131, -6.122]], "fractional_positions": {"Ti": "0.3750 0.8351 0.7500; 0.8750 0.3351 0.7500; 0.2437 0.2525 0.4873; 0.0063 0.0152 0.0127; 0.7437 0.7525 0.4873; 0.5063 0.5152 0.0127", "In": "0.1250 0.6361 0.2500; 0.6250 0.1361 0.2500", "F": "0.3750 0.1817 0.7500; 0.8750 0.6817 0.7500", "O": "0.3750 0.5672 0.7500; 0.0564 0.7617 0.5234; 0.4670 0.7617 0.5234; 0.1250 0.3116 0.2500; 0.1250 0.9507 0.2500; 0.1936 0.4883 0.9766; 0.8750 0.0672 0.7500; 0.5564 0.2617 0.5234; 0.9670 0.2617 0.5234; 0.6250 0.4507 0.2500; 0.2830 0.9883 0.9766; 0.6936 0.9883 0.9766; 0.6250 0.8116 0.2500; 0.7830 0.4883 0.9766"}}, "run_times": ["a search with the learned potential PET-MAD, 3 runs (24 atoms): 135 to 184 s each on 16 vCPUs (AMD EPYC).", "a search with the learned potential PET-MAD, 3 runs (24 atoms): 123 to 416 s each on 32 vCPUs (AMD EPYC, Intel Xeon).", "PBEsol relaxation in VASP, 17 runs (24 atoms): 75 to 423 s each on 16 vCPUs (AMD EPYC, Intel Xeon).", "PBEsol forces on displaced atoms in VASP, 4 runs (24 atoms): 774 to 1,738 s each on 16 vCPUs (AMD EPYC).", "r²SCAN+rVV10 relaxation in VASP, 4 runs (24 atoms): 513 to 1,601 s each on 16 vCPUs (AMD EPYC).", "PBEsol permittivity and Born charges by perturbation theory in VASP, 3 runs (24 atoms): 1,127 to 1,472 s each on 16 vCPUs (AMD EPYC).", "r²SCAN+rVV10 forces on displaced atoms in VASP, 5 runs (24 atoms): 787 to 1,445 s each on 16 vCPUs (AMD EPYC, Intel Xeon).", "r²SCAN+rVV10 relaxation under constant forces in VASP, 2 runs (24 atoms): 1,116 to 1,145 s each on 16 vCPUs (AMD EPYC, Intel Xeon).", "r²SCAN+rVV10 levels on a fine mesh in VASP (24 atoms): 731 s on 16 vCPUs (AMD EPYC).", "PBEsol relaxation under constant forces in VASP, 2 runs (24 atoms): 376 to 378 s each on 16 vCPUs (AMD EPYC).", "PBEsol levels on a fine mesh in VASP, 4 runs (24 atoms): 244 to 406 s each on 16 vCPUs (AMD EPYC, Intel Xeon).", "LDA relaxation in VASP, 3 runs (24 atoms): 82 to 500 s each on 16 vCPUs (AMD EPYC, Intel Xeon).", "LDA forces on displaced atoms in VASP, 4 runs (24 atoms): 101 to 1,265 s each on 16 vCPUs (AMD EPYC, Intel Xeon).", "LDA permittivity and Born charges by perturbation theory in VASP (24 atoms): 1,757 s on 16 vCPUs (Intel Xeon).", "LDA relaxation under constant forces in VASP, 2 runs (24 atoms): 216 to 390 s each on 16 vCPUs (AMD EPYC).", "LDA levels on a fine mesh in VASP (24 atoms): 444 s on 16 vCPUs (Intel Xeon).", "HSE06 single point in VASP, 3 runs (24 atoms): 686 to 1,157 s each on 32 vCPUs (AMD EPYC, Intel Xeon).", "dielectric-dependent hybrid single point in VASP (24 atoms): 534 s on 32 vCPUs (AMD EPYC)."]}